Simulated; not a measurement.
{"formula": "Mg8AuAl2", "space_group": "Immm", "property": "Bader charges", "method": {"name": "r²SCAN, with Bader's analysis of the density", "program": "our DFT code", "known_error": "In our tests on over 100 crystals, our DFT code's and VASP's mean charges of an element differed by 0.01 e in the median, and by about 0.3 e at most, in perchlorates, where our DFT code's match a calculation with all the electrons."}, "notes": ["Sites are numbered by element in the order of the structure's list, and are given only where an element's atoms differ by 0.05 e or more.", "A Bader charge is not an oxidation state: in a salt it's usually smaller, and in an alloy it also counts how the atoms share the space.", "Our own script averages the atoms' charges, and gives any maximum of the density on a bond between two like atoms of a non-metal or metalloid to those atoms.", "Electrons between the atoms, as in an electride, count as an atom's unless the density has a maximum there.", "The values leave out spin–orbit coupling."], "values": {"mean_charges_e": {"Mg": 1.41, "Au": -4.14, "Al": -3.57}, "charges_of_unlike_sites_e": {"Mg1": 1.44, "Mg2": 1.33, "Mg3": 1.44}, "mean_basin_volumes_Å3": {"Mg": 8.1, "Au": 54.5, "Al": 53.4}}, "structure": {"cell": {"a": 4.804, "b": 6.548, "c": 14.363}, "sites": [["Mg", "4g", 0, 0.2546, 0], ["Mg", "4i", 0, 0, 0.1794], ["Mg", "8l", 0, 0.2362, 0.3577], ["Au", "2b", 0, 0.5, 0.5], ["Al", "4j", 0.5, 0, 0.319]], "relaxed_in": "r²SCAN", "starting_structure": "a calculated one from the Alexandria database"}, "ground_state": {"method": "r²SCAN", "program": "our DFT code", "energy_above_hull_meV_per_atom": 45, "magnetic_order": "none"}, "run_times": {"this_property": ["Our DFT code, r²SCAN single point with Bader charges (11 atoms, 432 k-points): 21 s on 16 vCPUs (Intel Xeon)."]}}